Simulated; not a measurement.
{"defect": "a vacancy of O", "passivant": "F", "place": "3.1 Å into the amorphous Al₂O₃ from interface 1, β-Ga₂O₃(-201) under amorphous Al₂O₃", "stack": "amorphous Al₂O₃ on β-Ga₂O₃(-201)", "series": ["the passivants of one O vacancy (at O211, a vacancy of O) in a stack of amorphous Al₂O₃ on β-Ga₂O₃(-201), by the passivant", "F at the O vacancy of amorphous Al₂O₃ in a stack of amorphous Al₂O₃ on β-Ga₂O₃(-201), by its depth at interface 1, β-Ga₂O₃(-201) under amorphous Al₂O₃"], "model": "The clean cell has 270 atoms and is 10.6 × 10.6 Å in the plane. It repeats 14 Å of β-Ga₂O₃ and 11 Å of amorphous Al₂O₃, with no vacuum. The periodic stack has 14 Å of β-Ga₂O₃(-201), at its own lattice, and 11 Å of amorphous Al₂O₃, with two abrupt interfaces and no hydrogen. The glass was melted and quenched between the crystal's faces, with springs to keep the crystal whole, on the learned potential NEP89, and then annealed on the learned potential PET-MAD, while a restraint kept the layers from polarising along the normal. This one was chosen from 8 that r²SCAN relaxed, by their energies, gaps, built-in fields and odd coordinations. r²SCAN aged it by keeping whichever of 350 local disturbances lowered it, and relaxed its atoms and its period. It keeps a mean in-plane tension of 4 GPa, the interfaces' own included. It is one model of many possible local structures. The Al₂O₃ has partly ordered, following the crystal, with its O in five planes, so it is no true glass, though its band edges are taken as the glass's.", "method": "Plane-wave PAW DFT in our DFT code, with waves that fade out about a cutoff of 510 eV and end at 561, the one k-point (¼, ¼, ¼) and 0.01 eV of Gaussian smearing. The meta-GGA r²SCAN and the screened hybrid HSE06 each relaxed all the atoms, at a fixed lattice. The learned potential PET-MAD, which knows no charge, relaxed 44 starts of the bare defect and 44 with the passivant, and proposed their forms. Rough neutral single points, and then the relaxed states' orbitals, suggested which charges could be stable with the Fermi level between about 0.4 and 5.8 eV on HSE06's scale below. No charge past ±4 was tried, nor past ±2 in a cell that differs from the clean one only by an O atom or an added H. r²SCAN relaxed the likeliest forms, and any that were built by rule, with the charge +2, +1 or 0 when bare and +1 or 0 with the passivant. In each charge that the bare defect or the passivated one held, it also relaxed any new form among the lowest two that another learned potential found from those forms and 32 or more distortions. For the bare and the passivated defect that search had two rounds, whose starts and forms are counted together, repeats included. The second had more and other distortions, and handed up to twice as many forms to r²SCAN. HSE06 relaxed the lowest of them, and further starts. Each charge's lowest state was then solved again with a free spin and a search for lower electronic states. A charge counts only if it stays at the defect, and its periodic images are removed by this study's own solution of Komsa and Pasquarello's model for layered dielectrics. The single points are only of the charges that HSE06 holds. So small a cell can't show a shallow level. A layer's band edges are calculated apart, in the same functional on a k-mesh, and lined up by the potential at its inner atoms. They are the bulk material's, and lack a thin layer's confinement, though a monolayer's are those of the lone sheet. A crystal's have r²SCAN's shift from spin–orbit coupling, which nothing else has, and a glass's lie in the tails of its bands. No energy has vibrations or temperature.", "known_errors": "Against 10 measured activation energies of H₂'s reaction with dangling bonds and of the H's loss, with zero-point terms, HSE06 was 0.35 eV off on average (16% of their size). That missed our marks, but beat predicting no change between like cases. The others' mean misses were: HISS 0.36 eV (17%), r²SCAN 0.39 eV (18%). At the Si and Ge of a channel, its barriers counted from H₂ in the gas were on average 0.33 eV too low (21%), and its energies to free an H atom 0.48 eV too high (18%). Some of the measured barriers count from H₂ dissolved in the oxide, which could move that first error by 0.1 eV (6%) either way. Those are all in Si, SiGe, SiC or SiO₂, and no other material's, passivant's or step's energy was checked. r²SCAN's anharmonic X–H stretches were on average 2.6% from 12 measured ones, some of them on free surfaces. That failed our check, as it did no better between like cases than predicting no change. Against 10 measured levels of dangling bonds at Si and SiC under SiO₂, HSE06 was 0.58 eV off on average (28% of the gap). That failed our check, as it did no better between like cases than predicting no change. On Si its +1/0 levels were on average 0.31 eV too low (28%), and its 0/−1 levels 0.13 eV too high (12%). On SiC those of a C adatom over a second-layer C, which may not be the measured centre, were 2.01 eV too high (62%). Against 46 measured levels of main-group defects in bulk crystals, placed in the middle of such stacks' channels, HSE06 gave a value for 43, and was 0.13 eV off on average (7% of the gap). That missed our marks, but beat predicting no change between like cases. Against 24 measured levels of transition metals placed likewise, HSE06 was 0.18 eV off on average (13% of the gap). That passed our check. Against 9 measured levels in insulators, which are less surely assigned, HSE06 gave a value for 7, and was 0.54 eV off on average (8% of the insulator's calculated gap), mostly too low. That missed our marks, but beat predicting no change between like cases. Against 36 measured valence offsets at insulators, HSE06 was 0.73 eV off on average (36% of their size), mostly too low. That missed our marks, but beat predicting no change between like cases. HSE06's isotropic hyperfine couplings were a median of 22% from 9 measured ones. That missed our marks, but beat predicting no change between like cases. This stack's HSE06 barrier for holes from β-Ga₂O₃ into amorphous Al₂O₃, as a mean over its interfaces, is 0.77 eV (14% of the latter layer's calculated gap) under the median of 3 laboratories' measurements, which span 0.8 eV. A 4×4 k-mesh moved r²SCAN's formation energies of seven defects by up to 0.03 eV (about 1%) in a stack on Si that is 12 Å wide, and a Si vacancy's by 0.18 eV (about 5%) in one of 11 Å. The search for forms had one round unless the method says two, and it can miss a lower one, above all in a glass. After one round, a harder search put some charge over 0.1 eV lower in r²SCAN in 18 of 70 random defects, by 0.55 eV on average (19% of those formation energies) and up to 1.3. After two, a third round did so in 8 of 50 others, by 0.47 eV on average (23% of those formation energies) and up to 1.0. A state with fewer than two unpaired electrons had our DFT code's light search for lower electronic states, and its standard one lowered none of 180 such states. In 139 defects, VASP's r²SCAN levels on the same structures differed by 0.02 eV on average (0.8% of the first layer's HSE06 gap). In 73 cases drawn at random, a wider search from another seed found a passivated form over 0.1 eV lower in r²SCAN for 21, by up to 3.44 eV (74% of its binding energy). In 69 cases, VASP's r²SCAN binding energy on the same structures differed by 0.03 eV on average (0.5%).", "notes": ["The lone interstitial: In HSE06's charge −1 it brings the new bonds Al167–F271, Al186–F271 and Al197–F271. Charge +2 and +1 is lower in part of the gap, with holes in a new bond between two of the stack's anions beside the F.", "In HSE06 the valence band of amorphous Al₂O₃ reaches into the gap of β-Ga₂O₃, to 0.68 eV, so a level or a Fermi level under that lies in that band.", "Bare: No vacancy was annealed. An ionic glass can close up around an ionised one, so charge +2 may reach lower forms, which would raise its levels. In two bulk cells of amorphous IGZO, anneals gained 0.5 to 0.9 eV, though much of that may have been the glass's own ageing.", "Bare: The defect may have further levels in its own layer's wider gap, since a charge whose orbital lies in the bands of β-Ga₂O₃ can't be kept on it here.", "Bare: At a level outside the gap of β-Ga₂O₃, one of the two charges would in time give its carrier to those bands. It stays at the defect here, since this thin cell's gap is wider or its own atoms hold it.", "With the passivant: Other charges were tried only in r²SCAN, which gave none that HSE06 took up. This cell can't show a shallow level.", "With the passivant: The defect may have further levels in its own layer's wider gap, since a charge whose orbital lies in the bands of β-Ga₂O₃ can't be kept on it here."], "conventions": "Edges, levels and orbitals count from each functional's own valence edge of β-Ga₂O₃, where that layer comes nearest to the bare defect, though a lone interstitial inside that layer counts from the edge at its own place. A built-in field makes that edge vary with depth, which moves any energy that changes the charge. A binding energy is what it takes to remove the passivant, and a reaction energy is negative where passivation gives energy off. An energy at an edge or at mid-gap has the Fermi level there in β-Ga₂O₃, and each defect in its lowest held charge. Atoms keep their numbers in the clean stack, added ones follow those, and z runs across the layers. Each near atom is at its periodic image nearest the defect, so a bond may cross the cell's edge. An IAO charge is an atom's charge in our DFT code's intrinsic atomic orbitals.", "band_edges_eV": {"HSE06": {"β-Ga₂O₃": {"valence": 0.0, "conduction": 4.19}, "amorphous Al₂O₃": {"valence": 0.68, "conduction": 6.12}}, "HISS": {"β-Ga₂O₃": {"valence": 0.0, "conduction": 5.35}, "amorphous Al₂O₃": {"valence": 0.74, "conduction": 7.24}}, "TASK": {"β-Ga₂O₃": {"valence": 0.0, "conduction": 4.22}, "amorphous Al₂O₃": {"valence": 0.72, "conduction": 6.84}}, "r²SCAN": {"β-Ga₂O₃": {"valence": 0.0, "conduction": 3.02}, "amorphous Al₂O₃": {"valence": 0.66, "conduction": 5.04}}, "G₀W₀ from HSE06, in the bulk crystal, on HSE06's scale, with no like correction to the defect's levels": {"known_error": "G₀W₀'s edges aren't shown to be better than the hybrids'. It has no vertex terms or vibrations, its gap of Si is 1.41 eV, or 26% over the 1.12 measured at room temperature, and a start from r²SCAN made seven crystals' gaps 6 to 15% narrower.", "β-Ga₂O₃": {"valence": -1.09, "conduction": 4.38}}}, "binding_energy_eV": {"against a free F atom": {"with both in charge +1": {"HSE06": 7.3, "HISS": 7.54, "r²SCAN": 7.61}, "at the valence edge": {"HSE06": 2.13, "HISS": 1.51, "r²SCAN": 3.38}, "at mid-gap": {"HSE06": 4.22, "HISS": 4.19, "r²SCAN": 4.89}, "at the conduction edge": {"HSE06": 6.32, "HISS": 6.86, "r²SCAN": 6.4}}, "against interstitial F, as found at one place 5.2 Å into the amorphous Al₂O₃": {"at the valence edge, with that as the fluoride ion": {"HSE06": 2.55, "r²SCAN": 2.66}, "at mid-gap, with that as the fluoride ion": {"HSE06": 2.55, "r²SCAN": 2.66}, "at the conduction edge, with that as the fluoride ion": {"HSE06": 2.55, "r²SCAN": 2.66}, "at the valence edge, with that in its lowest charge, which in HSE06 is +2": {"HSE06": -3.16}}}, "reaction_energy_at_mid-gap_eV": {"exchanging atoms with F₂ molecules": {"HSE06": -3.44, "HISS": -3.54, "r²SCAN": -4.04}, "from HF, giving off 1/2 H₂": {"HSE06": -0.54, "HISS": -0.5, "r²SCAN": -1.22}}, "effect on the gap of β-Ga₂O₃": {"bare, it has the charge +2 across the gap, as a fixed charge or an ionised donor; with the passivant, it has the charge +1 across the gap, as a fixed charge or an ionised donor": ["HSE06", "HISS", "r²SCAN"]}, "lowest_held_charges_as_the_Fermi_level_rises_through_that_gap": {"bare": {"HSE06": ["+2"], "HISS": ["+2"], "TASK": ["+2", "0"], "r²SCAN": ["+2"]}, "passivated": {"HSE06": ["+1"], "HISS": ["+1"], "r²SCAN": ["+1"]}}, "charge_transition_levels_eV": {"bare": {"+2/+1, which are never the lowest together in HSE06": {"HSE06": 5.17, "HISS": 6.03, "TASK": 4.63, "r²SCAN": 4.22}, "+2/0": {"HSE06": 4.73, "HISS": 5.6, "TASK": 4.21, "r²SCAN": 3.85}, "+1/0, which are never the lowest together in HSE06": {"HSE06": 4.3, "HISS": 5.17, "TASK": 3.8, "r²SCAN": 3.48}}, "passivated": "No deep level was found."}, "agreement_of_the_functionals": {"spread_of_the_binding_energy_at_mid-gap": "0.70 eV, or 17% of HSE06's binding energy", "all_give_the_reaction_with_the_elements_one_sign": true, "all_give_one_effect_on_the_gap": true}, "bare_at_mid-gap_in_HSE06": [{"charge": "+2", "net_spin_moment_mu_B": 0, "atoms": [{"atom": "Al162", "bonds_angstrom": {"O259": 1.84, "O230": 1.873, "O262": 1.889, "O270": 1.898, "O231": 1.912}, "iao_charge": 1.34, "iao_charge_in_the_clean_stack": 1.34}, {"atom": "Al181", "bonds_angstrom": {"O240": 1.801, "O210": 1.875, "O250": 1.881, "O253": 1.899, "O233": 1.956}, "iao_charge": 1.32, "iao_charge_in_the_clean_stack": 1.28}, {"atom": "Al152", "bonds_angstrom": {"O261": 1.731, "O255": 1.791, "O217": 1.799, "O266": 1.821}, "bond_angles_degrees": [91.6, 96.9, 103.1, 104.1, 110.9, 139.3], "iao_charge": 1.33, "iao_charge_in_the_clean_stack": 1.26}, {"atom": "Al151", "bonds_angstrom": {"O229": 1.734, "O218": 1.777, "O208": 1.78, "O257": 1.798}, "bond_angles_degrees": [91.1, 100.9, 111.3, 113.0, 118.1, 118.2], "iao_charge": 1.37, "iao_charge_in_the_clean_stack": 1.33}, {"atom": "O259", "bonds_angstrom": {"Al162": 1.84, "Al168": 1.841, "Al164": 1.974}, "bond_angles_degrees": [90.6, 126.6, 132.4], "iao_charge": -0.9, "iao_charge_in_the_clean_stack": -0.92}, {"atom": "O233", "bonds_angstrom": {"Ga56": 1.848, "Al179": 1.852, "Al181": 1.956}, "bond_angles_degrees": [100.3, 114.5, 120.8], "iao_charge": -0.82, "iao_charge_in_the_clean_stack": -0.81}, {"atom": "Al193", "bonds_angstrom": {"O246": 1.849, "O221": 1.862, "O264": 1.88, "O232": 1.949, "O266": 2.015}, "iao_charge": 1.32, "iao_charge_in_the_clean_stack": 1.28}, {"atom": "O261", "bonds_angstrom": {"Al152": 1.731, "Al175": 1.779}, "bond_angles_degrees": [111.2], "iao_charge": -0.89, "iao_charge_in_the_clean_stack": -0.85}], "distances_across_the_defect_angstrom": {"Al181–Al152": 3.77, "Al162–Al152": 4.25, "Al162–Al181": 4.36}, "new_bonds_angstrom": {"Al162–O259": 1.84}, "broken_bonds_angstrom": {"Al151–O259": 2.78, "Al152–O233": 2.55, "Al193–O261": 2.84}, "largest_move_of_a_host_atom_angstrom": {"within 5 Å": 0.78, "beyond": 0.27}, "included_correction_for_periodic_images_eV": 0.27}], "passivated_in_HSE06": [{"charge": "+1", "net_spin_moment_mu_B": 0, "atoms": [{"atom": "F271", "bonds_angstrom": {"Al181": 1.845}, "iao_charge": -0.51}, {"atom": "Al151", "bonds_angstrom": {"O229": 1.737, "O218": 1.771, "O208": 1.783, "O257": 1.791}, "bond_angles_degrees": [90.9, 100.9, 111.0, 113.2, 117.6, 118.9], "iao_charge": 1.37, "iao_charge_in_the_clean_stack": 1.33}, {"atom": "O259", "bonds_angstrom": {"Al168": 1.841, "Al162": 1.906, "Al164": 1.956}, "bond_angles_degrees": [90.1, 126.7, 134.7], "iao_charge": -0.89, "iao_charge_in_the_clean_stack": -0.92}], "new_bonds_angstrom": {"Al162–O259": 1.91, "Al181–F271": 1.85}, "broken_bonds_angstrom": {"Al151–O259": 2.8}, "largest_move_of_a_host_atom_angstrom": {"within 5 Å": 0.74, "beyond": 0.28}, "included_correction_for_periodic_images_eV": 0.03, "near_atoms_angstrom": {"F271": [0.0, 0.0, 0.0], "Al181": [1.55, 0.38, -0.92], "Al152": [-0.93, -1.9, -1.08], "Al162": [-1.47, 1.29, 1.46], "O253": [0.38, 1.45, -2.02], "O230": [-1.55, -0.52, 1.94], "O233": [0.86, -1.43, -1.91], "Al175": [-0.4, -1.9, 1.74], "O261": [0.17, -2.68, 0.15], "O210": [2.53, -1.01, -0.01], "O270": [0.27, 1.93, 1.92], "O255": [-1.86, -0.66, -2.05], "O250": [2.29, 1.8, 0.07], "Al153": [-1.28, 0.96, -2.56], "Al166": [2.02, 1.73, 1.81], "O231": [-1.36, 2.93, 0.42], "O248": [0.94, -1.71, 2.8], "O259": [-2.32, 1.51, 3.15], "Al164": [-3.0, -0.32, 3.05], "O257": [-2.67, -0.77, 4.79], "Al168": [-3.11, 2.92, 4.03], "Al151": [-2.6, 0.69, 5.82], "O208": [-1.0, 1.28, 6.36], "O218": [-3.82, 1.91, 5.4], "O229": [-2.91, 0.01, 7.38]}}], "higher_forms_with_the_passivant": {"charge +1": {"HSE06": [{"eV_higher": 0.14, "net_spin_moment_mu_B": 0, "new_bonds_angstrom": {"Al162–F271": 1.86, "Al181–F271": 1.98}, "broken_bonds_angstrom": {"Al193–O261": 2.45}}], "r²SCAN": [{"eV_higher": 0.14, "net_spin_moment_mu_B": 0, "new_bonds_angstrom": {"Al162–F271": 1.87, "Al181–F271": 1.98}, "broken_bonds_angstrom": {"Al193–O261": 2.42}}, {"eV_higher": 0.94, "net_spin_moment_mu_B": 0, "new_bonds_angstrom": {"Al162–O248": 1.82, "Al162–F271": 1.83, "Al166–O263": 1.88, "Al181–F271": 1.89}, "broken_bonds_angstrom": {"Al162–O231": 3.27, "Al162–O262": 3.97, "Al173–O248": 2.94, "Al196–O263": 3.22}}]}}, "charges_tried_and_not_held_with_the_passivant": {"r²SCAN": {"0": "an electron lay in the stack's own empty states, wholly or in part"}}, "run_times": ["r²SCAN relaxation in our DFT code, 30 runs (269 to 271 atoms): 60 to 954 s each on 16 vCPUs (AMD EPYC, AMD EPYC 9755, AMD EPYC 9R45, Intel Xeon, Intel Xeon 6975P-C, Intel Xeon Platinum 8488C).", "search of the defect's forms with the learned potential PET-MAD, 6 runs (269 to 271 atoms): 147 to 469 s each on 16 vCPUs (AMD EPYC, Intel Xeon).", "r²SCAN single point with a search for lower states in our DFT code, 3 runs (270 to 271 atoms): 108 to 770 s each on 16 vCPUs (AMD EPYC, Intel Xeon).", "r²SCAN rough single points on the proposed forms in our DFT code, 14 runs (269 to 271 atoms): 46 to 938 s each on 16 vCPUs (AMD EPYC, AMD EPYC 9755, Intel Xeon, Intel Xeon 6975P-C).", "r²SCAN relaxation in our DFT code, 15 runs (269 to 270 atoms): 10 to 25 s each on one H100.", "relaxations with a learned potential, and not DFT, 12 runs (269 to 271 atoms): 8 to 19 s each on one shared H100.", "r²SCAN single point with a search for lower states in our DFT code, 4 runs (269 to 270 atoms): 11 to 15 s each on one H100.", "HSE06 relaxation in our DFT code, 7 runs (270 to 271 atoms): 278 to 3,979 s each on 16 vCPUs (AMD EPYC, Intel Xeon, Intel Xeon 6975P-C).", "HSE06 single point with a search for lower states in our DFT code, 5 runs (270 to 271 atoms): 558 to 1,816 s each on 32 vCPUs (AMD EPYC, AMD EPYC 9755, Intel Xeon).", "HSE06 relaxation in our DFT code, 5 runs (269 to 270 atoms): 15 to 23 s each on one H100.", "HSE06 single point with a search for lower states in our DFT code, 4 runs (269 to 270 atoms): 35 to 42 s each on one H100.", "HISS single point with a search for lower states in our DFT code, 4 runs (269 to 270 atoms): 49 to 51 s each on one H100.", "HISS single point with a search for lower states in our DFT code (270 atoms): 734 s on 32 vCPUs (AMD EPYC).", "TASK single point with a search for lower states in our DFT code, 3 runs (269 atoms): 11 to 14 s each on one H100.", "TASK single point with a search for lower states in our DFT code (270 atoms): 107 s on 16 vCPUs (AMD EPYC)."]}